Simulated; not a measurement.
{"formula": "MgFeSn2", "space_group": "Cmcm", "property": "electric field gradients and quadrupole couplings", "method": {"name": "r²SCAN", "program": "dft", "known_error": "In our tests on 74 crystals, none a known magnet or with a U, 83 quadrupole couplings lay typically 10% from the measured ones, but small ones can be far off, and in four salts with nearly degenerate d orbitals Fe's Mössbauer splittings were mostly 1.6 to 3 times too large."}, "notes": ["The gradients are for atoms at rest. Vzz is the tensor's principal value of largest size. A coupling is the size of eQVzz/h, for the isotope's tabulated quadrupole moment Q (Stone, IAEA, INDC(NDS)-0833, 2021).", "Spin–orbit coupling is left out, which can move the gradients at and beside Sn. In our tests it moved some heavy elements' by next to nothing, and Bi's in Bi₂Se₃ by over half.", "The gradients are those of the magnetic state, whose order, uneven filling of the orbitals or slight distortion can give a site a gradient or an asymmetry that the structure's symmetry forbids. Where it makes a site's atoms differ, the largest is given. An NQR line leaves out the hyperfine field of that order, which would split it.", "The remaining notes are on the crystal's structure and ground state.", "r²SCAN puts the magnetic metals Cr, Fe and Co too low in energy beside many of their compounds, so one that has been made can seem unstable, most of all where that element is among its competing phases. r²SCAN puts grey tin, the reference for Sn, about 0.1 eV per atom too far below white tin, the metal (against the real difference in Mehl et al., arXiv:2010.07168). So a metal's formation energy can be about 0.1 eV too high for each Sn atom, as our fit to measured intermetallics also finds, with a wide scatter. That changes its energy above the hull only where elemental Sn is a competing phase.", "r²SCAN can give a metal moments that are too large, or that the real one lacks, and can choose the wrong order."], "caution": "Some of these results are doubtful; see the notes after them.", "values": {"sites": {"Mg": {"Vzz_1e21_V_per_m2": -1.55, "asymmetry": 0.86, "Vzz_axis": "along b (towards a neighbouring Fe)", "isotope": "25Mg", "quadrupole_coupling_size_MHz": 7.48, "highest_NQR_line_MHz": 2.03}, "Fe": {"Vzz_1e21_V_per_m2": 3.67, "asymmetry": 0.12}, "Sn": {"Vzz_1e21_V_per_m2": 13.1, "asymmetry": 0.54}}}, "structure": {"cell": {"a": 3.813, "b": 10.304, "c": 8.178}, "sites": [["Mg", "4c", 0, 0.0615, 0.25], ["Fe", "4c", 0, 0.7782, 0.25], ["Sn", "8f", 0, 0.3589, 0.0433]], "relaxed_in": "r²SCAN", "starting_structure": "a calculated one from the Alexandria database"}, "ground_state": {"method": "r²SCAN", "program": "dft", "energy_above_hull_meV_per_atom": 205, "magnetic_order": "antiferromagnetic"}, "notes_on_the_results": {"notes": ["At Fe and Sn, a coarser mesh of k-points may change the gradient by up to a quarter, or by 0.04 × 10²¹ V/m² where it is small.", "Where the asymmetry is near 1, Vzz's sign and axis say little."]}, "run_times": {"this_property": ["r²SCAN single point with electric field gradients, 2 runs (8 atoms, spin-polarised): 48 s (1,176 k-points) and 4.7 min (2,520 k-points) on 16 vCPUs."]}}